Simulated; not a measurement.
{"formula": "K3Ta2AsSe11", "space_group": "Cc", "property": "an insulator's band gap by Slater's half-occupation idea, a semilocal stand-in for GW", "method": {"name": "the DFT-1/2 method, starting from the crystal as relaxed in r²SCAN+rVV10", "program": "VASP 6.6.1; Quantum ESPRESSO 7.5 for the free atoms' tabulated potentials", "run_in": "PBEsol-1/2", "in_general": "Ferreira, Marques and Teles's method (2008) adds to PBEsol the change in an atom's potential on losing half an electron, cut off to give the widest gap. It is self-consistent, without spin–orbit coupling. Against Tran and Blaha's measured gaps (2017), ours average 0.3 eV too wide for 32 semiconductors (at worst 1.0), and too narrow for five wide-gap oxides (0.5), seven wide-gap halides (1.0), and copper(I) oxide and halides (0.9). Quantum ESPRESSO's atomic code gives that change in the potential, and VASP the levels. Our own scripts trim the change, add it to the PAW data, choose the shells and radii, and find the band edges.", "caveats": ["Its base functional and its rule for d shells were kept here partly because the alternatives overshot measured gaps further, and this crystal may have been among those compared."]}, "caution": "Some of these results are doubtful; see the notes after them.", "structure": {"cell": {"a": 14.902, "b": 12.882, "c": 9.946, "beta": 100.61}, "sites": [["K", "4a", 0, 0.0674, 0], ["K", "4a", 0.1174, 0.417, 0.7547], ["K", "4a", 0.2431, 0.0751, 0.6626], ["Ta", "4a", 0.1988, 0.2286, 0.2728], ["Ta", "4a", 0.3832, 0.2921, 0.0878], ["As", "4a", 0.4604, 0.1495, 0.8173], ["Se", "4a", 0.0372, 0.1703, 0.6742], ["Se", "4a", 0.087, 0.3117, 0.0724], ["Se", "4a", 0.1174, 0.3497, 0.4268], ["Se", "4a", 0.1271, 0.076, 0.3299], ["Se", "4a", 0.2031, 0.2019, 0.0127], ["Se", "4a", 0.2986, 0.4656, 0.0264], ["Se", "4a", 0.3078, 0.4062, 0.2521], ["Se", "4a", 0.332, 0.248, 0.4838], ["Se", "4a", 0.3683, 0.1554, 0.2945], ["Se", "4a", 0.3915, 0.3159, 0.8284], ["Se", "4a", 0.395, 0.0922, 0.0123]], "relaxed_in": "r²SCAN+rVV10", "starting_structure": "a measured one from the Crystallography Open Database"}, "values": {"band_gap_in_PBEsol-1/2_in_eV": 1.35, "excess_of_the_least_direct_gap_over_the_band_gap_in_PBEsol-1/2_in_eV": 0.04}, "notes_on_the_results": {"notes": ["Band gap in PBEsol-1/2, by VASP, on the structure that r²SCAN+rVV10 gave: 1.35 eV, indirect, from a point near k = (0.4, 0, 0.38) to a point near k = (0.81, 0, −0.58). At their nearest, the two edges' k-points lie 0.18 Å⁻¹ apart. The least direct gap is 1.39 eV, at a point near k = (0.67, 0.07, 0.4). Here k is in the reciprocal axes of the conventional cell.", "In plain PBEsol, the valence top's projection on the atoms' orbitals is 84% Se p. A quarter of an electron was taken from Se 4p, since its atoms are bonded to corrected atoms and share the hole with them.", "The radius was scanned on a coarser k-mesh, where plain PBEsol gives a gap of 1.18 eV. With Se 4p's potential cut off at 1.42, 1.66 and 1.94 Å, the gap is 1.30, 1.35 and 1.35 eV, so 1.77 Å was taken, at the peak of a curve through those.", "With the correction, the projection is 86% Se p at the valence top, and 57% Se p, 15% Ta d and 13% As p at the conduction bottom. Both edges have much Se p in them. The correction lowers all of a shell's orbitals alike, so the method is unreliable for such a gap.", "Band gap in r²SCAN+rVV10 itself, by our DFT code in the ground state: 1.45 eV, indirect, from a point near k = (0, 0.65, 0) to a point near k = (0.85, 0, −0.58)."], "on_the_method": {"caveats": ["With the correction, the projection is 86% Se p at the valence top, and 57% Se p, 15% Ta d and 13% As p at the conduction bottom. Both edges have much Se p in them. The correction lowers all of a shell's orbitals alike, so the method is unreliable for such a gap."]}}, "run_times": {"this_calculation": ["VASP, PBEsol-1/2 ground state and band-edge search, with the coarser runs that choose the correction (34 atoms, 12 k-points): 90 min on 16 vCPUs (AMD EPYC)."]}}